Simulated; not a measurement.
{"material": "amorphous Sb₃₆Te₆₄", "family": "selector and phase-change alloys", "design": {"base": "Sb", "second": "Te", "second_percent": 64, "third": null, "third_percent": 0, "fourth": null, "fourth_percent": 0}, "nominal_atomic_percent": {"Sb": 36.0, "Te": 64.0}, "method": "One cell of this glass, which learned potentials quenched from the melt and DFT then relaxed. One cell's values scatter about the glass's. The melts were cooled under a load, which was chosen to bring six trial glasses near their measured densities. So fast a quench leaves more disorder than a real glass has, and the composition may really crystallise or unmix. The cells were relaxed in r²SCAN+rVV10 at one k-point, without spin, first by VASP and then more tightly by our DFT code, which moved this cell's atoms by up to 0.06 Å. The density, the neighbours, the spectrum and HSE06's levels are our DFT code's, of the cells as it left them. The moduli, the formation energy and any dielectric constant are VASP's, of the cells as VASP had left them. A cell counts as relaxed if no force is over 0.15 eV/Å. A learned potential proposes how the ions follow a strain or a field, and directions in which it slides are pinned. That can leave one cell's modulus a fifth too high. The moduli are Voigt's averages, an upper bound. Neighbours are counted within 0.4 Å of the sum of their covalent radii but not across four-membered rings, and their means are over the atoms. The mean bond length averages each kind of bond's median. The formation energy is from the elements' crystals and molecules, whose runs had their own cutoff and k-meshes, with no correction. The electrons' responses are plain r²SCAN's. The spectrum is our DFT code's, of independent electrons on a 2×2×2 mesh, with the empty bands raised by HSE06's shift. Tauc's line is fitted where α is 100,000 to 400,000 per cm. The index is at 1550 nm, from that spectrum alone. The index leaves out the defects' absorption, below the Tauc gap or under 0.25 eV in r²SCAN. From that cut up to the foot of the range of Tauc's fit, or to 0.2 eV above the cut if that is higher, ε₂ is capped by a curve of Tauc's form, (1 − cut/E)², which is scaled to meet the spectrum there, so that ε₂ falls to zero with no step. That shape is a choice. The cut, and the share of ε₂ that the cap keeps, are the whole glass's. A nearly gapless cell's index can be a fifth from the others'. The gap between a cell's HSE06 levels is left out where its gap at Γ in r²SCAN+rVV10 is under 0.25 eV, as such a cell may have a lower state with spin.", "check_against_measurements": {"summary": "Against measurements on chalcogenide films and glasses, this method's mean error, and its root-mean-square error in a change, were: density 3% low and 4% (32 cases, and 1 with no value); Young's modulus 14% low and 20% (32 cases); index 7% high and 11% (18 cases); dielectric constant κ 4% high and 24% (8 cases, and 2 with no value); Tauc gap 22% low and 29% (27 cases). Over amorphous materials of all sorts, they were 1% high and 2% for 50 bond lengths, and 1% high and 13% for 53 coordination numbers. Between like materials the Tauc gap did no better than predicting no change. There were too few cases to judge dielectric constant κ. No formation energy or thermal conductivity was compared. The check didn't have the cap on the spectrum, or our DFT code's relaxation, spectra and levels, so the errors with those are untested.", "properties": {"density": {"bar": "met", "least_change_taken_as_resolved": "10%"}, "Young's modulus": {"bar": "missed, with an error in a change of 20%, against a bar of 13% and 44% for predicting no change", "least_change_taken_as_resolved": "22%"}, "refractive index": {"bar": "missed, with an error in a change of 11%, against a bar of 3.5% and 22% for predicting no change", "least_change_taken_as_resolved": "13%"}, "mean bond length": {"bar": "missed, with an error in a change of 2.7% among films, against a bar of 2% and 22% for predicting no change", "least_change_taken_as_resolved": "4%"}, "mean coordination number": {"bar": "missed, with an error in a change of 13% (15% among films), against a bar of 10% and 69% for predicting no change", "least_change_taken_as_resolved": "17%"}}, "failed": {"Tauc gap, between like materials": "an error in a change of 29%, against a bar of 9% and 24% for predicting no change"}}, "atoms_in_the_cell": {"Sb": 36, "Te": 64}, "density_g_per_cm3": 5.89, "youngs_modulus_gpa": null, "mean_coordination": 2.64, "mean_bond_length_angstrom": 2.899, "formation_energy_ev_per_atom": 0.017, "refractive_index": 4.874, "tauc_gap_ev": 0.733, "bulk_modulus_gpa": null, "shear_modulus_gpa": null, "hse06_gap_between_levels_at_gamma_ev": null, "failures": ["It gave no response to a field. As VASP had left it, its gap in r²SCAN is under 0.25 eV, which is too narrow for a finite field."], "structure_from_the_learned_potential": {"cubic_cell_side_angstrom": 15.046, "positions_angstrom": {"Sb": [[0.594, 14.836, 3.456], [2.008, 3.51, 10.491], [3.51, 8.691, 1.218], [7.492, 9.244, 0.156], [9.202, 0.691, 3.064], [1.085, 2.255, 5.002], [7.685, 2.048, 11.434], [9.424, 8.487, 9.933], [11.137, 7.669, 13.744], [7.547, 10.296, 8.593], [8.662, 3.977, 14.644], [5.311, 12.07, 14.717], [3.724, 4.305, 8.246], [5.53, 0.007, 4.751], [7.523, 5.487, 3.297], [2.168, 8.072, 7.283], [0.305, 11.022, 9.432], [10.641, 3.424, 6.734], [2.86, 11.854, 5.601], [12.58, 5.921, 4.125], [12.51, 3.862, 12.869], [1.321, 11.391, 13.406], [10.998, 11.907, 10.286], [5.096, 14.829, 0.643], [13.405, 0.355, 0.174], [10.488, 14.406, 6.734], [7.441, 7.461, 11.715], [4.524, 3.368, 0.362], [2.288, 14.756, 8.591], [3.383, 5.576, 4.223], [11.661, 10.372, 6.726], [6.288, 7.417, 6.716], [12.371, 7.078, 9.479], [12.163, 11.652, 14.02], [0.12, 7.242, 12.501], [13.503, 0.511, 10.382]], "Te": [[3.774, 1.295, 11.049], [4.037, 8.623, 5.147], [10.457, 7.702, 5.864], [10.008, 5.507, 12.066], [9.841, 10.275, 1.877], [10.341, 4.16, 3.942], [14.051, 8.525, 7.737], [1.914, 9.461, 11.25], [14.475, 4.034, 2.939], [14.292, 12.724, 0.551], [1.589, 5.16, 6.62], [5.844, 9.749, 10.759], [5.866, 9.73, 2.531], [3.016, 5.709, 12.307], [9.425, 9.914, 12.711], [12.521, 1.396, 6.362], [13.005, 5.118, 6.791], [4.824, 8.571, 13.798], [11.603, 2.833, 9.872], [12.693, 12.911, 8.188], [5.925, 1.464, 9.293], [2.954, 10.873, 8.299], [0.889, 1.391, 0.996], [2.563, 14.811, 14.104], [13.223, 10.815, 4.344], [0.647, 13.477, 10.983], [3.271, 2.851, 3.313], [2.008, 4.463, 14.543], [13.635, 5.822, 14.571], [0.698, 13.534, 6.404], [12.93, 8.895, 11.684], [0.314, 8.99, 14.863], [6.912, 5.183, 9.978], [11.5, 3.136, 0.461], [12.443, 9.327, 0.991], [9.605, 0.93, 9.478], [3.484, 1.481, 6.585], [7.288, 2.854, 2.029], [8.926, 6.86, 0.854], [8.783, 6.205, 8.081], [2.808, 11.469, 0.9], [0.697, 9.741, 4.632], [12.862, 0.807, 3.062], [8.417, 12.796, 9.62], [9.431, 1.168, 14.242], [6.04, 4.715, 5.784], [7.291, 13.698, 2.696], [5.39, 13.025, 6.655], [5.059, 5.903, 1.684], [4.086, 7.013, 9.145], [6.077, 4.177, 13.149], [8.381, 1.283, 5.711], [0.363, 1.782, 8.533], [11.124, 13.544, 4.054], [14.727, 1.805, 12.598], [0.747, 6.501, 3.122], [10.023, 12.698, 0.489], [8.078, 8.402, 4.568], [3.971, 12.812, 12.353], [9.326, 11.736, 5.499], [3.528, 13.954, 3.047], [11.385, 13.923, 12.217], [7.118, 14.838, 13.074], [14.211, 5.077, 10.348]]}}, "structure_relaxed_by_dft": {"cubic_cell_side_angstrom": 15.237, "positions_angstrom": {"Sb": [[0.483, 15.043, 3.566], [2.136, 3.521, 10.768], [3.704, 8.712, 1.25], [7.827, 9.357, 0.456], [9.145, 0.884, 3.047], [1.13, 2.243, 5.047], [7.7, 2.222, 11.488], [9.778, 8.996, 9.449], [11.42, 7.666, 14.004], [7.543, 10.64, 8.495], [8.714, 4.12, 14.778], [5.399, 12.269, 15.013], [3.851, 4.086, 8.472], [5.532, 15.201, 4.751], [7.831, 5.533, 3.464], [2.148, 7.772, 7.875], [0.336, 11.14, 9.421], [10.606, 3.593, 6.605], [2.816, 11.978, 5.749], [12.747, 6.16, 4.133], [12.587, 3.898, 12.822], [1.273, 11.248, 13.752], [10.887, 12.111, 10.528], [4.948, 15.006, 0.691], [13.599, 0.465, 15.008], [10.373, 14.456, 6.917], [8.024, 8.105, 11.626], [4.625, 3.874, 0.438], [2.35, 14.822, 8.681], [3.354, 5.468, 4.458], [11.847, 10.335, 6.457], [6.137, 7.703, 6.558], [12.874, 7.069, 8.958], [12.405, 11.661, 14.214], [15.23, 7.375, 12.481], [13.765, 0.063, 10.573]], "Te": [[3.856, 1.313, 11.375], [3.529, 8.456, 5.453], [10.519, 8.042, 5.347], [10.028, 5.301, 12.3], [10.4, 10.441, 2.24], [10.687, 4.167, 3.809], [14.692, 8.627, 7.278], [1.797, 9.361, 11.157], [14.705, 4.266, 2.942], [14.662, 12.742, 0.259], [1.606, 5.038, 6.984], [6.004, 9.918, 10.781], [5.324, 10.323, 3.019], [3.086, 5.815, 12.392], [9.397, 10.02, 13.393], [12.564, 1.497, 6.757], [13.177, 5.109, 6.723], [5.33, 8.723, 14.187], [11.784, 2.638, 9.61], [12.62, 13.007, 8.465], [5.896, 1.41, 9.472], [2.972, 10.85, 8.414], [0.726, 1.352, 1.118], [2.606, 14.822, 14.218], [13.568, 11.384, 4.282], [0.676, 13.436, 11.164], [3.255, 2.826, 3.281], [2.113, 4.757, 14.773], [13.683, 5.823, 14.609], [0.645, 13.577, 6.7], [12.893, 8.894, 11.708], [0.453, 8.786, 14.992], [7.244, 5.553, 9.846], [11.876, 2.832, 0.23], [12.694, 9.303, 1.016], [9.554, 0.955, 9.715], [3.42, 1.34, 6.618], [7.257, 2.97, 2.256], [9.206, 6.899, 0.969], [8.963, 6.752, 7.848], [2.857, 11.517, 0.93], [0.764, 10.119, 4.341], [12.951, 0.977, 3.892], [8.356, 13.065, 9.747], [9.334, 1.243, 14.391], [6.225, 4.912, 5.937], [7.399, 13.946, 2.731], [5.451, 13.158, 6.645], [5.232, 6.168, 2.11], [4.664, 6.697, 9.519], [6.205, 4.668, 13.472], [8.451, 1.383, 5.775], [0.379, 1.574, 8.815], [11.263, 13.85, 4.32], [14.901, 1.613, 12.766], [0.906, 6.626, 3.33], [10.48, 12.782, 0.701], [7.403, 8.822, 4.182], [4.116, 12.91, 12.606], [9.466, 11.758, 5.805], [3.43, 14.09, 3.131], [11.479, 14.034, 12.542], [7.002, 0.069, 13.242], [14.365, 5.088, 10.254]]}}, "structure_as_vasp_had_left_it": {"cubic_cell_side_angstrom": 15.235, "positions_angstrom": {"Sb": [[0.507, 15.032, 3.575], [2.118, 3.51, 10.758], [3.686, 8.695, 1.238], [7.819, 9.348, 0.459], [9.146, 0.876, 3.03], [1.123, 2.262, 5.047], [7.714, 2.213, 11.531], [9.785, 8.983, 9.441], [11.416, 7.65, 13.999], [7.539, 10.633, 8.484], [8.705, 4.137, 14.764], [5.402, 12.254, 15.029], [3.86, 4.085, 8.465], [5.533, 15.211, 4.775], [7.838, 5.539, 3.469], [2.158, 7.786, 7.883], [0.322, 11.15, 9.407], [10.626, 3.599, 6.621], [2.832, 11.967, 5.759], [12.76, 6.161, 4.134], [12.599, 3.892, 12.759], [1.293, 11.256, 13.728], [10.874, 12.1, 10.518], [4.961, 15.001, 0.706], [13.594, 0.463, 15.007], [10.37, 14.466, 6.905], [8.019, 8.074, 11.616], [4.626, 3.859, 0.44], [2.37, 14.818, 8.7], [3.35, 5.49, 4.446], [11.857, 10.337, 6.462], [6.14, 7.699, 6.571], [12.848, 7.093, 8.998], [12.406, 11.65, 14.2], [0.01, 7.36, 12.479], [13.746, 0.066, 10.561]], "Te": [[3.854, 1.317, 11.402], [3.532, 8.47, 5.454], [10.522, 8.042, 5.325], [10.024, 5.34, 12.28], [10.374, 10.454, 2.229], [10.677, 4.167, 3.819], [14.675, 8.638, 7.292], [1.801, 9.362, 11.155], [14.708, 4.235, 2.952], [14.663, 12.761, 0.24], [1.611, 5.047, 6.971], [6.007, 9.925, 10.783], [5.328, 10.301, 3.007], [3.045, 5.819, 12.416], [9.407, 9.991, 13.391], [12.583, 1.483, 6.709], [13.183, 5.118, 6.734], [5.311, 8.728, 14.165], [11.782, 2.625, 9.617], [12.624, 13.0, 8.461], [5.901, 1.433, 9.496], [2.981, 10.851, 8.441], [0.735, 1.348, 1.118], [2.606, 14.816, 14.224], [13.57, 11.407, 4.302], [0.677, 13.44, 11.167], [3.269, 2.828, 3.285], [2.094, 4.738, 14.799], [13.702, 5.787, 14.591], [0.656, 13.576, 6.709], [12.889, 8.882, 11.692], [0.44, 8.794, 14.985], [7.243, 5.55, 9.842], [11.871, 2.865, 0.205], [12.686, 9.32, 1.023], [9.539, 0.957, 9.701], [3.433, 1.346, 6.63], [7.263, 2.978, 2.24], [9.216, 6.886, 0.974], [8.954, 6.739, 7.828], [2.85, 11.509, 0.942], [0.769, 10.112, 4.367], [12.939, 0.968, 3.877], [8.345, 13.07, 9.737], [9.337, 1.249, 14.402], [6.192, 4.904, 5.93], [7.387, 13.936, 2.719], [5.469, 13.162, 6.672], [5.239, 6.171, 2.093], [4.649, 6.708, 9.526], [6.183, 4.662, 13.446], [8.449, 1.378, 5.769], [0.388, 1.58, 8.806], [11.233, 13.825, 4.302], [14.893, 1.631, 12.759], [0.859, 6.641, 3.335], [10.463, 12.789, 0.667], [7.424, 8.817, 4.197], [4.119, 12.896, 12.61], [9.457, 11.759, 5.802], [3.423, 14.079, 3.155], [11.477, 14.039, 12.527], [7.01, 0.022, 13.258], [14.376, 5.09, 10.252]]}}, "notes_on_the_results": {"why_null": "Values of hse06_gap_between_levels_at_gamma_ev that aren't known to be sound are left out. Values of youngs_modulus_gpa, bulk_modulus_gpa and shear_modulus_gpa that aren't known to be sound are left out."}, "run_times": ["melt and quench on a learned NEP in LAMMPS, and an anneal on PET-MAD-S 1.6, 6 runs (100 atoms): 1,119 to 1,434 s each on 4 vCPUs (AMD EPYC).", "r²SCAN+rVV10 relaxation in our DFT code, 5 runs (100 atoms): 143 to 759 s each on 8 vCPUs (Intel Xeon).", "r²SCAN optical spectrum and HSE06 levels in our DFT code, 5 runs (100 atoms): 131 to 468 s each on 16 vCPUs (AMD EPYC, Intel Xeon)."]}